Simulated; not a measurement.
{"material": "amorphous SiO₂/largely crystalline HfO₂ with an oxide layer of 50% Dy and 50% Po", "family": "dipole layers between amorphous silica and largely crystalline hafnia", "design": {"dopant": "Dy", "codopant": "Po", "share": 50}, "added_cations_1e14_per_cm2": {"Dy": 3.63, "Po": 3.63}, "method": "Learned potentials made this structure. NEP89 quenched the two films, and PET-MAD relaxed them, and then, with every mass set to 25 u, melted the middle of the stack at 5000 K, held it at 3200 K for 4.5 ps, cooled it to 1400 K in 9 ps and then to 100 K, and relaxed it. r²SCAN in our DFT code at 500 eV (PAW, Γ point, dipole correction) then relaxed it for up to 12 steps, towards 0.12 eV/Å. Atoms tagged 0 stayed where the potentials put them, and those tagged 2 moved as one body. The undoped stacks' and crystalline oxides' values were calculated beforehand in our DFT code, with the same PAW files. A threshold shift is the vacuum step of a blank, which is the same stack with a layer of HfO₂, less this stack's. The learned potential is poor for open 4f shells, so it melted Y in place of Dy, and only the DFT relaxation tells the two apart. There Dy is trivalent, with its 4f electrons held in the core, so their levels are left out of the gap.", "check_against_measurements": "This method missed its check: for six elements, differences between mean shifts were 0.32 V off, where 0.25 was allowed and predicting no change gives 0.44. That supports a large change's direction, and not its size. The other quantities are unchecked. Measured with Dy alone, in other stacks: about −0.25 V from a 1 nm cap, of which an unknown share reached the interface (Van Elshocht et al., Journal of Vacuum Science and Technology B 27, 209, 2009). No measured shift was compared for Po.", "limits": "There is no silicon channel, gate metal or fixed charge, and the layer was put at the interface by hand. The potentials have no explicit long-range electrostatics. PET-MAD's energies favour large dipoles more than r²SCAN's do, so it probably exaggerates differences between layers. The slab's free faces can set its gap. The melt's height is fixed by an assumed volume for each oxide, which the added thickness mostly repeats.", "note": "This is one small glass. Its step scatters from glass to glass by 0.6 to 1.2 V, depending on the layer, so only the mean of many is a prediction. A state's shares are as our DFT code divides it among the atoms, and another division would give other shares.", "caution": "Some of these results are doubtful; see the notes after them.", "zero_of_the_shifts": "The blank only adds HfO₂ to HfO₂, which should shift nothing, yet its vacuum step lies 0.26 ± 0.05 V from that of the stack with no layer, for an unknown cause. So the zero of these shifts is unsure by about that much, and those from the blank were mostly more negative than the measured ones.", "threshold_shift_of_all_cells_V": {"mean": -0.681, "standard_error": 0.073, "cells": 126, "mean_from_the_stack_with_no_layer": -0.402}, "r2SCAN": {"vacuum_step_hafnia_less_silica_eV": -1.452, "slab_gap_eV": 3.811, "highest_filled_state_shares": {"Si": 0.02, "O": 0.85, "Hf": 0.01, "Po": 0.11, "Dy": 0.01}, "lowest_empty_state_shares": {"Si": 0.02, "O": 0.48, "Hf": 0.05, "Po": 0.41, "Dy": 0.03}, "threshold_shift_V": -0.076, "largest_force_left_eV_per_angstrom": 0.239, "dopants": {"Dy": {"effective_coordination_number": 5.92, "oxygen_bond_angstrom": 2.281, "share_of_its_oxygens_on_Si": 0.35, "share_of_its_oxygens_on_Hf": 0.65}, "Po": {"effective_coordination_number": 3.93, "oxygen_bond_angstrom": 2.1, "share_of_its_oxygens_on_Si": 0.53, "share_of_its_oxygens_on_Hf": 0.35}}, "Si_O_Si_bridges": 40, "oxygens_on_one_Si": 16, "O_O_bonds": 0}, "structure_from_the_learned_potentials": {"cell_angstrom": [10.5, 10.5, 29.0], "elements": "Si O O O O O O O O O Si O Si O O Si Si Si O O O O Si O O O O O Si O O Si O O O Si Si O O O O O O O O Si O Si O O Si Si Si O Si Si Si Si O O Si O O Si O O O Si O O Si O O O Hf Hf Hf O O Hf Hf O O O O Hf O O O Hf O O Hf O O O Hf O O Hf Hf Hf O Hf O O O O Hf O Hf O O O Hf Hf O O O O Hf O Hf O Hf O O O O Hf O O O O O O O Hf O O O O Hf Hf O Po O O O O O Po O O O Dy O O O O Dy Po Po Dy O Dy", "tags": "1011111110001011000010010010010011111100010010001011111110001100110001112112111111112222111212121212212112212222211121222121221212221121112112221111111111111111111111", "positions_angstrom": [[6.389, 4.059, 11.522], [1.604, 3.578, 8.447], [9.006, 1.574, 9.495], [1.91, 2.846, 10.792], [6.858, 10.082, 15.51], [8.432, 9.588, 9.63], [6.78, 10.272, 12.786], [5.805, 4.785, 10.195], [5.314, 9.431, 10.728], [5.848, 6.997, 8.81], [1.526, 3.075, 6.914], [8.261, 9.441, 5.183], [9.069, 2.689, 10.663], [1.726, 1.472, 6.849], [9.631, 7.774, 11.667], [0.5, 7.993, 12.639], [8.939, 3.014, 5.829], [4.393, 4.19, 6.856], [9.164, 0.213, 7.306], [5.529, 4.785, 5.798], [3.807, 0.974, 10.116], [5.599, 0.946, 6.011], [9.341, 0.075, 5.688], [6.913, 7.717, 11.905], [7.541, 5.536, 7.367], [2.897, 3.779, 6.25], [1.462, 5.579, 16.002], [0.413, 10.182, 5.426], [8.28, 0.438, 8.626], [3.076, 5.214, 12.73], [4.138, 5.215, 8.089], [7.196, 8.347, 5.815], [9.978, 3.882, 10.009], [4.988, 8.506, 13.414], [1.266, 0.406, 10.004], [2.385, 1.316, 10.835], [1.472, 9.456, 9.28], [7.534, 3.107, 10.947], [1.435, 9.415, 7.666], [3.192, 10.084, 5.778], [8.231, 4.339, 5.126], [9.758, 2.288, 12.035], [5.116, 2.912, 7.552], [6.744, 0.899, 8.341], [8.495, 6.954, 9.486], [7.1, 5.345, 5.808], [7.702, 2.66, 6.853], [7.386, 6.855, 8.311], [2.951, 8.986, 9.75], [7.171, 6.848, 5.127], [1.09, 3.922, 9.926], [4.875, 5.84, 9.405], [7.737, 10.142, 14.108], [6.98, 5.004, 12.728], [4.24, 9.978, 9.625], [9.274, 8.253, 10.084], [5.936, 9.005, 12.179], [1.708, 10.411, 6.41], [7.702, 8.119, 7.344], [9.097, 1.572, 5.037], [1.449, 4.28, 16.905], [2.405, 1.069, 12.421], [4.488, 10.1, 8.007], [6.295, 1.896, 7.15], [0.304, 8.412, 9.615], [1.628, 0.368, 15.003], [5.653, 8.899, 5.833], [4.717, 10.113, 6.398], [10.487, 3.394, 6.34], [1.546, 5.357, 10.474], [2.617, 6.079, 11.443], [3.866, 6.468, 10.486], [4.557, 5.943, 23.963], [6.133, 2.457, 20.326], [8.084, 6.448, 16.934], [5.996, 9.446, 22.436], [4.864, 0.986, 19.529], [8.563, 2.019, 16.655], [3.401, 9.972, 19.589], [1.674, 0.666, 19.794], [2.837, 7.903, 19.759], [3.435, 3.138, 14.814], [9.906, 0.628, 19.167], [8.47, 8.881, 19.712], [2.116, 5.945, 23.911], [0.746, 2.445, 22.431], [9.808, 9.445, 23.962], [4.881, 0.696, 22.145], [0.814, 5.905, 20.358], [10.106, 2.328, 18.064], [1.006, 9.229, 20.311], [10.13, 7.695, 22.148], [6.458, 1.214, 16.567], [4.882, 7.694, 22.149], [6.494, 2.789, 15.227], [10.132, 4.196, 22.147], [1.124, 7.456, 16.018], [2.116, 2.446, 23.904], [6.999, 6.841, 15.105], [8.662, 4.194, 23.54], [5.999, 2.445, 22.441], [1.995, 4.201, 19.831], [9.808, 5.945, 23.962], [6.668, 7.774, 19.576], [8.299, 6.145, 18.984], [4.882, 4.194, 22.148], [2.157, 0.693, 21.949], [0.525, 4.256, 18.283], [0.747, 5.946, 22.436], [2.116, 9.449, 23.909], [3.41, 4.193, 23.537], [7.367, 2.448, 23.918], [7.41, 4.191, 21.955], [1.697, 7.692, 18.141], [7.233, 4.22, 19.748], [4.51, 5.592, 18.084], [7.409, 0.7, 21.956], [2.915, 4.119, 17.696], [7.408, 7.695, 21.955], [4.557, 9.444, 23.96], [3.41, 0.693, 23.534], [6.075, 9.657, 20.328], [5.996, 5.944, 22.438], [6.741, 7.822, 17.55], [3.411, 7.693, 23.538], [7.366, 9.448, 23.909], [8.697, 4.759, 16.092], [2.16, 4.197, 21.95], [1.47, 1.287, 17.938], [8.661, 7.694, 23.538], [9.81, 2.444, 23.96], [10.13, 0.694, 22.144], [4.729, 1.422, 17.559], [3.309, 2.177, 19.866], [4.557, 2.442, 23.963], [6.126, 5.956, 20.356], [6.952, 0.664, 18.423], [8.12, 0.31, 19.943], [7.367, 5.946, 23.911], [6.165, 4.51, 18.08], [0.815, 2.515, 20.337], [2.159, 7.695, 21.954], [0.746, 9.445, 22.435], [8.662, 0.694, 23.539], [4.47, 6.233, 16.282], [8.092, 6.841, 13.335], [8.749, 0.888, 14.229], [8.568, 8.781, 14.012], [8.683, 2.994, 19.306], [4.295, 0.065, 15.353], [3.293, 5.758, 19.761], [3.049, 9.82, 13.891], [1.856, 7.396, 11.985], [5.183, 3.296, 12.332], [2.822, 8.306, 15.371], [0.325, 1.017, 13.319], [0.698, 9.558, 12.71], [4.632, 7.631, 18.844], [9.772, 7.471, 16.988], [0.31, 7.338, 14.118], [10.179, 7.507, 19.314], [4.572, 4.464, 13.953], [8.47, 3.13, 14.897], [5.238, 8.192, 15.755], [0.809, 2.991, 16.156], [2.868, 1.647, 16.279]]}, "structure_after_r2SCAN": {"cell_angstrom": [10.5, 10.5, 29.0], "elements": "Si O O O O O O O O O Si O Si O O Si Si Si O O O O Si O O O O O Si O O Si O O O Si Si O O O O O O O O Si O Si O O Si Si Si O Si Si Si Si O O Si O O Si O O O Si O O Si O O O Hf Hf Hf O O Hf Hf O O O O Hf O O O Hf O O Hf O O O Hf O O Hf Hf Hf O Hf O O O O Hf O Hf O O O Hf Hf O O O O Hf O Hf O Hf O O O O Hf O O O O O O O Hf O O O O Hf Hf O Po O O O O O Po O O O Dy O O O O Dy Po Po Dy O Dy", "tags": "1011111110001011000010010010010011111100010010001011111110001100110001112112111111112222111212121212212112212222211121222121221212221121112112221111111111111111111111", "positions_angstrom": [[6.205, 3.874, 11.399], [1.604, 3.578, 8.447], [9.057, 1.518, 9.513], [1.742, 2.817, 10.809], [6.598, 9.853, 15.261], [8.347, 9.574, 9.581], [6.776, 10.004, 12.619], [5.778, 4.856, 10.202], [5.256, 9.355, 10.628], [5.848, 6.997, 8.81], [1.526, 3.075, 6.914], [8.261, 9.441, 5.183], [8.923, 2.681, 10.62], [1.726, 1.472, 6.849], [9.426, 7.883, 11.592], [0.297, 8.02, 12.5], [8.939, 3.014, 5.829], [4.393, 4.19, 6.856], [9.164, 0.213, 7.306], [5.529, 4.785, 5.798], [3.706, 0.953, 10.12], [5.599, 0.946, 6.011], [9.341, 0.075, 5.688], [6.652, 7.442, 11.842], [7.541, 5.536, 7.367], [2.897, 3.779, 6.25], [0.961, 5.425, 15.634], [0.413, 10.182, 5.426], [8.28, 0.438, 8.626], [2.882, 5.302, 12.667], [4.138, 5.215, 8.089], [7.196, 8.347, 5.815], [9.865, 3.866, 9.984], [4.741, 8.456, 13.252], [1.17, 0.388, 9.971], [2.269, 1.296, 10.814], [1.411, 9.444, 9.264], [7.318, 2.933, 10.71], [1.435, 9.415, 7.666], [3.192, 10.084, 5.778], [8.231, 4.339, 5.126], [9.475, 2.399, 12.09], [5.116, 2.912, 7.552], [6.744, 0.899, 8.341], [8.493, 6.919, 9.465], [7.1, 5.345, 5.808], [7.702, 2.66, 6.853], [7.386, 6.855, 8.311], [2.882, 8.986, 9.75], [7.171, 6.848, 5.127], [0.982, 3.91, 9.894], [4.835, 5.875, 9.395], [7.639, 9.88, 14.004], [6.919, 4.57, 12.712], [4.171, 9.971, 9.599], [9.204, 8.267, 10.012], [5.792, 8.826, 12.068], [1.708, 10.411, 6.41], [7.702, 8.119, 7.344], [9.097, 1.572, 5.037], [0.807, 4.033, 16.363], [2.251, 0.99, 12.388], [4.488, 10.1, 8.007], [6.295, 1.896, 7.15], [0.237, 8.4, 9.561], [1.406, 0.168, 14.947], [5.653, 8.899, 5.833], [4.717, 10.113, 6.398], [10.487, 3.394, 6.34], [1.41, 5.368, 10.407], [2.469, 6.136, 11.352], [3.758, 6.483, 10.426], [3.801, 5.718, 23.467], [5.404, 2.285, 19.859], [7.517, 6.0, 16.648], [5.24, 9.221, 21.94], [4.201, 0.797, 19.099], [7.872, 1.915, 16.263], [2.713, 9.776, 19.024], [0.987, 0.453, 19.293], [2.219, 7.727, 19.329], [2.942, 2.983, 14.46], [9.267, 0.302, 18.632], [7.787, 8.69, 19.331], [1.36, 5.72, 23.416], [-0.01, 2.22, 21.935], [9.052, 9.22, 23.467], [4.125, 0.471, 21.649], [0.069, 5.632, 19.858], [9.392, 2.053, 17.633], [0.335, 9.017, 19.849], [9.374, 7.47, 21.652], [5.789, 0.98, 16.103], [4.126, 7.469, 21.653], [5.888, 2.541, 14.726], [9.376, 3.971, 21.651], [0.639, 7.29, 15.728], [1.36, 2.221, 23.408], [6.562, 6.601, 14.79], [7.906, 3.969, 23.044], [5.243, 2.22, 21.945], [1.258, 4.002, 19.323], [9.052, 5.72, 23.466], [6.01, 7.589, 19.203], [7.776, 5.76, 18.708], [4.126, 3.969, 21.652], [1.401, 0.468, 21.453], [-0.191, 3.971, 17.691], [-0.009, 5.721, 21.941], [1.36, 9.224, 23.413], [2.654, 3.968, 23.041], [6.611, 2.223, 23.423], [6.654, 3.966, 21.46], [1.068, 7.528, 17.768], [6.664, 3.999, 19.309], [3.979, 5.362, 17.734], [6.653, 0.476, 21.46], [2.241, 3.858, 17.253], [6.652, 7.47, 21.459], [3.801, 9.219, 23.464], [2.654, 0.468, 23.038], [5.306, 9.406, 19.872], [5.24, 5.719, 21.942], [6.262, 7.488, 17.222], [2.655, 7.468, 23.042], [6.61, 9.224, 23.413], [8.25, 4.576, 15.43], [1.404, 3.972, 21.454], [0.77, 1.177, 17.457], [7.905, 7.47, 23.043], [9.054, 2.219, 23.464], [9.374, 0.47, 21.649], [4.264, 1.623, 17.29], [2.58, 1.928, 19.412], [3.801, 2.218, 23.467], [5.369, 5.688, 19.82], [6.232, 0.304, 17.967], [7.464, 0.168, 19.452], [6.611, 5.721, 23.415], [5.769, 4.401, 17.545], [0.069, 2.307, 19.824], [1.403, 7.47, 21.458], [-0.01, 9.22, 21.939], [7.906, 0.47, 23.043], [4.005, 5.938, 15.912], [7.886, 6.636, 13.238], [8.678, 0.605, 14.082], [8.387, 8.467, 14.037], [7.926, 2.488, 18.984], [4.056, -0.028, 15.308], [2.588, 5.553, 19.275], [2.73, 9.688, 13.755], [1.695, 7.484, 11.841], [4.863, 3.207, 12.043], [2.429, 8.117, 15.146], [0.216, 1.218, 13.418], [0.541, 9.568, 12.785], [4.001, 7.417, 18.341], [9.197, 7.06, 16.644], [0.015, 7.129, 13.81], [9.514, 7.335, 18.895], [4.247, 4.242, 13.774], [7.872, 2.895, 14.37], [4.845, 7.951, 15.5], [0.3, 2.794, 15.44], [2.455, 1.632, 16.114]]}, "notes_on_the_results": {"known_limit": "Where our DFT code holds a lanthanide's 4f shell in the core, it uses pslibrary's PAW files with an added f projector. That projector was set by agreement with VASP, so a repeat in VASP isn't wholly independent. "}, "run_times": ["melt and quench of 2 cells with the learned potential PET-MAD, 64 runs (166 atoms): 2,064 to 7,037 s each on 4 vCPUs (AMD EPYC, Intel Xeon).", "r²SCAN relaxation in our DFT code, 128 runs (166 atoms): 518 to 2,985 s each on 16 vCPUs (AMD EPYC, Intel Xeon).", "HSE06 single point in our DFT code, 4 runs (166 atoms): 875 to 1,582 s each on 16 vCPUs (AMD EPYC, Intel Xeon)."]}